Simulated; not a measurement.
{"formula": "Ag2Ga2SeS3", "space_group": "C2", "property": "point defect", "of": {"defect": "Mg on Ga's site"}, "method": {"name": "HSE06 supercell at one k-point, with the atoms held where r²SCAN left them after a search in PBEsol, and corrected for its size", "program": "VASP 6.6.1, with our DFT code for the band gap and the permittivities, and pydefect 0.10.1 for the correction", "known_error": "Only two deep acceptors' levels were checked, which were 0.06 and 0.13 eV deeper than measured."}, "notes": ["Charges from +1 to −1 were calculated, in a supercell of 48 atoms whose images lie 10.6 Å apart. There, at one mean-value k-point, away from Γ, VASP relaxed six defect structures with PBEsol, and then, with r²SCAN, the best at each charge that the defect held. A relaxation stops, often at its first step in the second functional, once it is predicted to gain under 4 meV more in the first or 8 meV in the second, and that gain is counted. One that runs out of steps may have up to 50 meV left. The size correction (after Kumagai and Oba) uses a static permittivity of 9.4 to 9.6 by axis.", "Only the nearest neighbours are listed, so longer bonds may be left out.", "The remaining notes are on the crystal's structure and ground state.", "r²SCAN puts Cu's and Ag's filled d levels too high, so such a compound's gap is typically 0.6 to 1.1 eV too narrow, and can close."], "caution": "Some of these results are doubtful; see the notes after them.", "structure": {"cell": {"a": 11.988, "b": 5.763, "c": 5.877, "beta": 118.54}, "sites": [["Ag", "4c", 0.135, 0, 0.871], ["Ga", "4c", 0.126, 0.4825, 0.3803], ["Se", "2a", 0, 0.7101, 0], ["S", "2b", 0, 0.2732, 0.5], ["S", "4c", 0.249, 0.2322, 0.2919]], "relaxed_in": "r²SCAN", "starting_structure": "a calculated one from the Materials Project"}, "values": {"host_band_gap_eV": 2.03, "stable_charges": [0, -1], "transition_levels": [{"charges": "0/-1", "above_valence_band_eV": null, "below_conduction_band_eV": null}]}, "ground_state": {"method": "r²SCAN", "program": "our DFT code", "energy_above_hull_meV_per_atom": 3, "magnetic_order": "none"}, "notes_on_the_results": {"notes": ["VASP then ran HSE06 on three of the defect's structures and on the perfect cell, with the atoms held. Those are the states that were stable in r²SCAN or might become so, and the hybrid hasn't tested any other charge. The valence-band top is the perfect cell's highest level, moved by r²SCAN's step from its k-point to the true top, and the gap of 2.0 eV is HSE06's by our DFT code.", "A carrier is widely spread in the hybrid. In so small a cell its exchange with itself and the size correction then make its level too deep, so that isn't settled. In our tests such acceptors came out 0.15 to 0.35 eV deeper than measured.", "As the Fermi level rises through the gap, the defect's charge goes from 0 to −1. (0/−1) isn't settled, and came out 0.22 eV above the valence-band top and 1.81 eV below the conduction-band bottom. No positive state was found to be stable in the gap (though the crossing (+1/0) lies only 0.14 eV inside the valence band).", "Counting from the valence-band top, the study from r²SCAN's energies, in the same gap, has (0/−1) shallow, about 0.083 eV from the valence-band top by a hydrogen-like model.", "At a charge of −1, it has 3 S at 2.40 Å and 1 Se at 2.52 Å, where Ga had 3 S at 2.29 Å and 1 Se at 2.40 Å. At a charge of 0, with one unpaired electron, it has 3 S at 2.40 Å and 1 Se at 2.55 Å, where Ga had 3 S at 2.29 Å and 1 Se at 2.40 Å.", "At a charge of 0 a carrier has a wide orbital, which in so small a cell gains up to 0.12 eV too much by exchange with itself, so it may be bound that much less."]}, "run_times": {"this_property": ["Our DFT code, r²SCAN single point (8 atoms, 60 k-points): 12 s on 4 vCPUs (AMD EPYC).", "Our DFT code, HSE06 single point with band energies (8 atoms, 100 k-points, bands at 3 k-points): 99 s on 16 vCPUs (AMD EPYC).", "Our DFT code, r²SCAN single point with band energies (8 atoms, 5×5×5 k-mesh, bands at 4 k-points): 16 s on 4 vCPUs (AMD EPYC).", "Our DFT code, r²SCAN DFPT Γ-point phonons, permittivity and Born charges with their ground state (8 atoms, 128 k-points, 726-point k-mesh for the density and further k-points of its own for the field's response): 2.3 min on 16 vCPUs (AMD EPYC).", "pydefect, finite-size charge corrections, 8 runs: 2 to 3 s each on 4 vCPUs, summing to 21 s.", "Its runs, timed or not, include those on the perfect crystal, and the semilocal search for the defect's structures."]}}